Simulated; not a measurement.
{"formula": "Mn3Ni2Pt3", "space_group": "Immm", "property": "magnetic ground state among collinear orders", "method": {"name": "r²SCAN", "program": "dft", "known_error": "On metals of V to Ni other than oxides and halides in our tests, it told rightly whether a magnet has a net moment or is an antiferromagnet in 82 of 96, made strong magnets' net moments 14% too large on average, and gave moments to 13 of 22 that have no magnetic order. Its competing phases and elements may have used any of our builds. Put on one zero, their energies agreed within 0.13 meV per atom in nine of ten, but about one magnetic run in fifty ended in another state."}, "notes": ["The moments are spins alone, and a site's is that within a sphere whose radius is about 0.4 of its atom's shortest bond.", "A label such as Mn1 counts that element's sites, in the structure's order.", "The values with spin–orbit coupling rest on a further run, with no atom moved and the spins started along c. All the others leave it out.", "Plain r²SCAN's moments in the antiferromagnetic metals that we tested were about right where the measured ones are large, but 1 to 2 μB too high where those are about 2 μB or less. Plain r²SCAN also gives moments, small or large, to many metals that have no magnetic order.", "r²SCAN's large moments on Mn made several metals' volumes over 5% too large in our tests."], "caution": "Some of these results are doubtful; see the notes after them.", "values": {"magnetic_order": "antiferromagnetic", "kind_of_order_is_decided_in_this_method": false, "net_moment_μB_per_formula_unit": 0.0, "site_moments_μB": {"Mn1": [4.02, -4.02], "Mn2": [3.85, -3.85], "Ni": [0.17, -0.17], "Pt2": [0.08, -0.08]}, "with_spin_orbit": {"sizes_of_spin_moments_μB": {"Mn": {"from": 3.84, "to": 4.0}, "Ni": 0.17}}, "without_it_on_the_same_k_points": {"sizes_of_spin_moments_μB": {"Mn": {"from": 3.85, "to": 4.02}, "Ni": 0.17}}, "list_of_orders": [{"order": "the ground state's order (spins opposed in all of the Mn1–Mn2 pairs at 2.88 Å, none of the Mn1–Mn1 pairs at 3.65 Å, all of the Mn2–Mn2 pairs at 4.40 Å and none of the Mn1–Mn2 pairs at 5.88 Å)", "energy_meV_per_magnetic_atom": -76}, {"order": "spins opposed in all of the Mn1–Mn2 pairs at 2.88 Å, none of the Mn1–Mn1 pairs at 3.65 Å, none of the Mn2–Mn2 pairs at 4.40 Å and all of the Mn1–Mn2 pairs at 5.88 Å", "energy_meV_per_magnetic_atom": -76}, {"order": "spins opposed in half of the Mn1–Mn2 pairs at 2.88 Å, none of the Mn1–Mn1 pairs at 3.65 Å, all of the Mn2–Mn2 pairs at 4.40 Å and half of the Mn1–Mn2 pairs at 5.88 Å", "energy_meV_per_magnetic_atom": -32}, {"order": "parallel spins", "energy_meV_per_magnetic_atom": 0}]}, "structure": {"cell": {"a": 3.702, "b": 3.885, "c": 15.153}, "sites": [["Mn", "2a", 0, 0, 0], ["Mn", "4j", 0.5, 0, 0.3655], ["Ni", "4i", 0, 0, 0.2522], ["Pt", "2c", 0.5, 0.5, 0], ["Pt", "4j", 0.5, 0, 0.1323]], "relaxed_in": "r²SCAN", "starting_structure": "a calculated one from the Alexandria database"}, "ground_state": {"method": "r²SCAN", "program": "dft", "energy_above_hull_meV_per_atom": 74}, "notes_on_the_results": {"notes": ["By their coarse meshes of k-points, the list's energies can be several meV off.", "The magnetic order is undecided, since the lowest states are too close to rank with confidence. One of them has a net moment of 5.2 μB per formula unit, and the values are for another. Spins are opposed in all of the Mn1–Mn2 pairs at 2.82 Å and in none of the Mn1–Mn1 pairs at 3.70 Å. The spins form alternating (001) layers, 2.0 to 3.5 Å apart.", "This is the lowest state found from 12 collinear starts. The list's distances and energies, per Mn, are from rougher runs with fewer k-points, on the structure relaxed from parallel spins. With the two compared states relaxed and with the full k-points, this state lies 92 meV per Mn below parallel spins. The list leaves out further states, from −27 up."]}}